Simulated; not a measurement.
{"formula": "U2Os3Si5", "space_group": "C2/c", "property": "relaxed structure and formation energy", "method": {"name": "r²SCAN", "program": "dft", "known_error": "On compounds of Pa to Cm in our tests, with or without rVV10, it missed over 50 measured formation enthalpies by 0.07 to 0.08 eV per atom and 147 volumes by 2.2% on average."}, "notes": ["A learned potential took the relaxation's first steps, and DFT finished it. No distortion of lower symmetry was looked for, except any that an order of spins or orbitals brings, so the crystal may be unstable against one.", "The values with spin–orbit coupling rest on a further run, with no atom moved and the spins started along c. All the others leave it out. With Pa to Cm we haven't tested the coupling's effect on the formation energy against measurement, and it can differ much between functionals and between programs.", "The hull is built from a list of measured and predicted phases of these elements, in the same method. Most of those were relaxed by a learned potential and then loosely by DFT, which in a few left the potential's cell as it was.", "In our tests the cohesive energies of 22 transition metals missed by 0.4 eV per atom on average, and a compound carries its elements' errors in proportion.", "In our tests the cohesive energies of Th to Cm missed by up to 1 eV per atom.", "The states at the Fermi level are averaged over about 0.1 eV.", "A label such as Os1 counts that element's sites, in the structure's order.", "The formation energy is relative to α-U, hcp Os and diamond Si.", "Our list of phases has no other structure of this formula, so none was compared.", "A partly filled 5f shell has several states in r²SCAN, and a calculation can end in one that is up to 0.1 eV per atom above the lowest, with another gap and another ranking of the magnetic orders. In our tests, r²SCAN's volumes for metals with moments on uranium ran from 4% too small to 7% too large.", "The moments on uranium are the spins alone, without the orbital moment, which opposes the spin and is usually as large or larger. The real moments on uranium, and their order, may be quite different, and in many such metals they vanish.", "Uranium has no stable isotope, so this crystal is radioactive.", "DFT can miss strong correlation in the 5f bands of uranium, so the real states at the Fermi level may be quite different.", "r²SCAN can give a metal moments that are too large, or that the real one lacks, and can choose the wrong order."], "caution": "Some of these results are doubtful; see the notes after them.", "structure": {"cell": {"a": 11.176, "b": 11.763, "c": 5.821, "beta": 119.66}, "sites": [["U", "8f", 0.233, 0.1358, 0.2383], ["Os", "4e", 0, 0.5016, 0.25], ["Os", "8f", 0.101, 0.1437, 0.6388], ["Si", "4e", 0, 0.0154, 0.25], ["Si", "4e", 0, 0.2736, 0.25], ["Si", "4e", 0, 0.7058, 0.25], ["Si", "8f", 0.1618, 0.4004, 0.1664]], "relaxed_in": "r²SCAN", "before_relaxation": {"source": "a calculated one from the Materials Project", "space_group": "C2/c", "cell": {"a": 11.186, "b": 11.762, "c": 5.765, "beta": 119.2}, "sites": [["U", "8f", 0.2319, 0.1367, 0.2391], ["Os", "4e", 0, 0.4996, 0.25], ["Os", "8f", 0.1016, 0.145, 0.6371], ["Si", "4e", 0, 0.016, 0.25], ["Si", "4e", 0, 0.2764, 0.25], ["Si", "4e", 0, 0.7045, 0.25], ["Si", "8f", 0.163, 0.4002, 0.1637]]}}, "values": {"formation_energy_eV_per_atom": -0.618, "energy_above_hull_meV_per_atom": 0, "cohesive_energy_eV_per_atom": 6.48, "band_gap_eV": 0.0, "states_at_fermi_level_per_eV_per_atom": 0.49, "unenhanced_sommerfeld_coefficient_mJ_per_K2_per_mol_of_atoms": 1.16, "density_g_per_cm3": 11.86, "volume_Å3_per_atom": 16.62, "magnetic_order": "antiferromagnetic", "kind_of_order_is_decided_in_this_method": true, "net_moment_μB_per_formula_unit": 0.0, "formation_energy_with_spin_orbit_eV_per_atom": -0.621, "band_gap_with_spin_orbit_eV": 0.0, "states_at_fermi_level_with_spin_orbit_per_eV_per_atom": 0.77, "dimensions_of_bonding": 3, "is_polar": false, "nearest_neighbours_Å": {"Os–Si": 2.36, "U–Si": 2.95}, "neighbours": {"U": "10 Si at 2.95 to 3.32 Å and 6 Os at 3.04 to 3.40 Å", "Os1": "6 Si at 2.40 to 2.68 Å, 2 Os at 2.91 Å and 4 U (2 at 3.35 and 2 at 3.40 Å)", "Os2": "5 Si at 2.36 to 2.49 Å, 4 U at 3.04 to 3.32 Å and 1 Os at 3.11 Å", "Si1": "4 Os (2 at 2.43 and 2 at 2.48 Å), 3 Si (2 at 2.93 and 1 at 3.04 Å) and 4 U (2 at 2.99 and 2 at 3.27 Å)", "Si2": "3 Os (2 at 2.49 and 1 at 2.68 Å), 4 Si (2 at 2.57 and 2 at 2.92 Å) and 4 U (2 at 3.10 and 2 at 3.18 Å) [1 more Si at 3.04 Å]", "Si3": "3 Os (2 at 2.36 and 1 at 2.40 Å), 4 Si (2 at 2.52 and 2 at 2.92 Å) and 4 U (2 at 3.06 and 2 at 3.32 Å)", "Si4": "3 Os (1 at 2.37, 1 at 2.41 and 1 at 2.48 Å), 2 Si at 2.52 and 2.57 Å and 4 U at 2.95 to 3.19 Å"}, "shortest_distances_of_other_pairs_Å": {"U–U": 3.94}, "lowest_mixture_of_other_formulas": [{"formula": "UOs2Si2", "space_group": "I4/mmm", "share_of_atoms": 0.625, "formation_energy_eV_per_atom": -0.678, "structure_is_from": "the Materials Project"}, {"formula": "USi2", "space_group": "P6/mmm", "share_of_atoms": 0.225, "formation_energy_eV_per_atom": -0.427, "structure_is_from": "the Materials Project"}, {"formula": "OsSi2", "space_group": "Cmce", "share_of_atoms": 0.15, "formation_energy_eV_per_atom": -0.479, "structure_is_from": "the Materials Project"}], "energy_above_that_mixture_meV_per_atom": -26}, "notes_on_the_results": {"notes": ["The relaxed crystal is itself among the listed phases, one from the Materials Project, and the Materials Project or the COD lists a sample in its space group.", "Spin–orbit coupling's change in the states at the Fermi level is so large that it may come from a sharp peak in the density of states, and is then unreliable."]}, "run_times": {"relaxation_and_ground_state": ["The learned potential PET-OMat, first guess at the structure, which DFT may not use (20 atoms): 9 s on 4 vCPUs (AMD EPYC).", "r²SCAN single point (20 atoms, 32 k-points, spin-polarised): 2.1 min on 4 vCPUs (AMD EPYC).", "r²SCAN single point, 15 runs: from 25 s (20 atoms, 144 k-points, light settings) to 19 min (20 atoms, 288 k-points, spin-polarised) on 16 vCPUs (AMD EPYC), summing to 64 min.", "r²SCAN single point (20 atoms, 288 k-points, spin-polarised): 11 min on 32 vCPUs (AMD EPYC).", "r²SCAN relaxation, 4 runs (spin-polarised): from 14 min (20 atoms, 144 k-points, 9 steps) to 48 min (40 atoms, 60 k-points, 14 steps) on 16 vCPUs (AMD EPYC), summing to 1.9 h.", "r²SCAN single point with band energies (20 atoms, 288 k-points, bands at 206 k-points, spin-polarised): 11 min on 32 vCPUs (AMD EPYC).", "r²SCAN single point with density of states (20 atoms, 75 k-points, 600-point k-mesh for the density of states, spin-polarised): 6.6 min on 16 vCPUs (AMD EPYC).", "r²SCAN+SOC single point with density of states (20 atoms, 75 k-points, 600-point k-mesh for the density of states): 32 min on 16 vCPUs (AMD EPYC).", "Together these used 70 vCPU-hours."]}}